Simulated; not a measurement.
{"formula": "NaBi3O2(AsO4)2", "space_group": "P1", "property": "effective masses", "method": {"name": "r²SCAN without spin–orbit coupling or phonons, as the bare bands' conductivity masses, averaged over each edge's carriers at 300 K", "program": "The DFT code and BoltzTraP2 26.3.1", "known_error": "Without spin–orbit coupling, masses in compounds of Tl, Pb, Bi, Po or At can be far off, and in our tests on two lead chalcogenides were about four times the measured ones or more."}, "notes": ["A carrier's mass is the harmonic mean over directions.", "The distance to the next band is the least at one k-point, among the states within 0.1 eV of the edge.", "Spin–orbit coupling on its heavy atoms can change the masses markedly.", "Coordinates of k are in the reciprocal axes of the conventional cell.", "The remaining notes are on the crystal's structure and ground state.", "With spin–orbit coupling a gap in r²SCAN is usually too narrow, so it needn't be nearer the real one than the gap without."], "structure": {"cell": {"a": 5.463, "b": 7.152, "c": 7.142, "alpha": 66.12, "beta": 85.12, "gamma": 68.15}, "sites": [["Na", "1a", 0, 0, 0], ["Bi", "1a", 0.0735, 0.0465, 0.4682], ["Bi", "1a", 0.4403, 0.3043, 0.6121], ["Bi", "1a", 0.6258, 0.7256, 0.866], ["As", "1a", 0.3304, 0.3583, 0.0684], ["As", "1a", 0.7231, 0.6893, 0.3737], ["O", "1a", -0.0197, 0.7523, 0.3992], ["O", "1a", 0.0624, 0.3109, 0.0358], ["O", "1a", 0.2598, 0.6319, -0.0045], ["O", "1a", 0.2831, 0.0317, 0.7285], ["O", "1a", 0.4432, 0.2146, 0.3204], ["O", "1a", 0.4893, 0.736, 0.542], ["O", "1a", 0.5732, 0.2816, 0.919], ["O", "1a", 0.5763, 0.8292, 0.1332], ["O", "1a", 0.7835, 1.0086, 0.6985], ["O", "1a", 0.8162, 0.4111, 0.4468]], "relaxed_in": "r²SCAN", "starting_structure": "a guess, made by putting other elements into another crystal's structure, and relaxing or resizing it with learned potentials"}, "values": {"electron_mass_mₑ": 0.6, "electron_masses_by_direction_mₑ": {"at 24° from [1−1−1]": 0.34, "at 22° from a": 0.68, "at 18° from [01−1]": 1.6}, "electron_density_of_states_mass_mₑ": 0.7, "effective_density_of_conduction_states_at_300_K_per_cm3": 1.5e+19, "conduction_bottom_at": "zone-boundary point k = (0, 0.5, 0.5)", "distance_to_the_next_conduction_band_eV": 0.59, "hole_mass_mₑ": 1.9, "hole_masses_by_direction_mₑ": {"at 10° from [1−11]": 1.1, "at 4° from [1−1−1]": 1.8, "at 16° from a": 9.9}, "hole_density_of_states_mass_mₑ": 2.9, "effective_density_of_valence_states_at_300_K_per_cm3": 1.2e+20, "valence_top_at": "zone-boundary point k = (0, 0.5, 0.5)", "distance_to_the_next_valence_band_eV": 0.28}, "ground_state": {"method": "r²SCAN", "program": "dft", "energy_above_hull_meV_per_atom": 0, "magnetic_order": "none"}, "notes_on_the_results": {"notes": ["The remaining notes are on the crystal's structure and ground state.", "Without spin–orbit coupling, a wide gap in r²SCAN of an oxide of Bi is typically within about 10% of the measured edge of absorption."]}, "run_times": {"this_property": ["r²SCAN single point with band energies, 5 runs (16 atoms, 48 k-points): from 13 s (bands at 122 k-points) to 45 s (bands at 320 k-points) on 16 vCPUs (AMD EPYC), summing to 2.2 min.", "BoltzTraP2, band interpolation and Boltzmann transport (16 atoms, 3 bands, 634 irreducible k-points): 7 s on 4 vCPUs (Intel Xeon).", "Together these used 36 vCPU-minutes."]}}